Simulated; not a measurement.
{"formula": "MgTiIrAl", "space_group": "F-43m", "property": "point defect", "of": {"defect": "interstitial H"}, "method": {"name": "HSE06 supercell at one k-point, with the atoms held where r²SCAN left them after a search in PBEsol, and corrected for its size", "program": "VASP 6.6.1, with our DFT code for the band gap and the permittivities, and pydefect 0.10.1 for the correction"}, "notes": ["Charges from +1 to −1 were calculated, in a supercell of 52 atoms whose images lie 9.8 Å apart. There, at one mean-value k-point, away from Γ, VASP relaxed eleven defect structures with PBEsol, and then, with r²SCAN, the best at each charge that the defect held. A relaxation stops, often at its first step in the second functional, once it is predicted to gain under 4 meV more in the first or 8 meV in the second, and that gain is counted. One that runs out of steps may have up to 50 meV left. The size correction (after Kumagai and Oba) uses a static permittivity of 36.", "This method has missed carriers that trap themselves on low-spin Co in its oxides, so it may miss one on Ir here, and a level near a band edge may in truth be deeper.", "Only its likeliest places were calculated, so a lower one may have been missed. Only the nearest neighbours are listed, so longer bonds may be left out.", "The remaining notes are on the crystal's structure and ground state.", "In an intermetallic compound, boride, carbide or silicide of a transition metal, the gap in r²SCAN can be too wide as well as too narrow."], "caution": "Some of these results are doubtful; see the notes after them.", "structure": {"cell": {"a": 6.215}, "sites": [["Mg", "4a", 0, 0, 0], ["Ti", "4c", 0.25, 0.25, 0.25], ["Ir", "4b", 0.5, 0.5, 0.5], ["Al", "4d", 0.75, 0.75, 0.75]], "relaxed_in": "r²SCAN", "starting_structure": "a calculated one from the Open Quantum Materials Database"}, "values": {"host_band_gap_eV": 1.62, "stable_charges": [1, 0], "transition_levels": [{"charges": "+1/0", "above_valence_band_eV": 1.17, "below_conduction_band_eV": 0.45}]}, "ground_state": {"method": "r²SCAN", "program": "our DFT code", "energy_above_hull_meV_per_atom": 7, "magnetic_order": "none"}, "notes_on_the_results": {"notes": ["VASP then ran HSE06 on three of the defect's structures and on the perfect cell, with the atoms held. Those are the states that were stable in r²SCAN or might become so, and the hybrid hasn't tested any other charge. The valence-band top is the perfect cell's highest level, moved by r²SCAN's step from its k-point to the true top, and the gap of 1.6 eV is HSE06's by our DFT code. These values leave out spin–orbit coupling, which narrows the ground state's gap by 0.07 eV.", "A carrier is widely spread in the hybrid. In so small a cell its exchange with itself and the size correction then make its level too deep, so that isn't settled.", "A charge of −1 isn't counted, since its last carriers are probably the band's own, which only so small a cell holds near the defect.", "As the Fermi level rises through the gap, the defect's charge seems to go from +1 to 0, then −1. (+1/0) lies 1.17 eV above the valence-band top and 0.45 eV below the conduction-band bottom. (0/−1) isn't settled, and came out 1.47 eV above the valence-band top and 0.16 eV below the conduction-band bottom.", "Counting from the valence-band top, the study from r²SCAN's energies, in the same gap, has (+1/0) at 1.49 eV.", "At a charge of +1, it has 1 Ir at 1.66 Å, 1 Mg at 1.90 Å, 1 Al at 1.90 Å and 1 Ti at 1.93 Å. At a charge of 0, with one unpaired electron and 56% of the atoms' spin on one Ti, it has 1 Ir at 1.72 Å, 1 Ti at 1.82 Å, 1 Al at 1.88 Å and 1 Mg at 1.95 Å. At a charge of −1, it has 1 Ti at 1.69 Å, 1 Mg at 1.82 Å, 1 Al at 1.87 Å and 1 Ir at 1.94 Å.", "At a charge of −1 a carrier has a wide orbital, which in so small a cell gains up to 0.17 eV too much by exchange with itself, so it may be bound that much less."], "on_the_method": {"known_error": "This sort of defect wasn't checked systematically, but donors' levels deeper than 0.1 eV were 0.3 eV from measured ones on average, and anion vacancies' 0.5 eV."}}, "run_times": {"this_property": ["Our DFT code, r²SCAN single point (4 atoms, 6×6×6 k-mesh): 4 s on 4 vCPUs (Intel Xeon).", "Our DFT code, HSE06 single point with band energies (4 atoms, 6×6×6 k-mesh, bands at 2 k-points): 13 s on 16 vCPUs (Intel Xeon).", "Our DFT code, r²SCAN single point with band energies (4 atoms, 7×7×7 k-mesh, bands at 4 k-points): 5 s on 4 vCPUs (Intel Xeon).", "Our DFT code, r²SCAN DFPT Γ-point phonons, permittivity and Born charges with their ground state (4 atoms, 7×7×7 k-mesh, further k-points of its own for the field's response): 17 s on 4 vCPUs (Intel Xeon).", "pydefect, finite-size charge corrections, 13 runs: 2 to 3 s each on 4 vCPUs, summing to 27 s.", "Its runs, timed or not, include those on the perfect crystal, and the semilocal search for the defect's structures."]}}